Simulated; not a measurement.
{"formula": "Zr2Mo3Si4", "space_group": "Pnma", "property": "electric field gradients and quadrupole couplings", "method": {"name": "r²SCAN", "program": "dft", "known_error": "In our tests on 74 crystals, 83 quadrupole couplings of various elements lay typically 10% from the measured ones, and within 25% four times in five, though small ones can be far off."}, "notes": ["The gradients are for atoms at rest. Vzz is the tensor's principal value of largest size. A coupling is the size of eQVzz/h, for the isotope's tabulated quadrupole moment Q (Stone, IAEA, INDC(NDS)-0833, 2021). A site's number counts its element's sites in the structure's order."], "caution": "Some of these results are doubtful; see the notes after them.", "values": {"sites": {"Zr": {"Vzz_1e21_V_per_m2": -1.54, "asymmetry": 0.72, "isotope": "91Zr", "quadrupole_coupling_size_MHz": 6.56, "highest_NQR_line_MHz": 1.82}, "Mo1": {"Vzz_1e21_V_per_m2": -2.62, "asymmetry": 0.91, "Vzz_axis": "at 59° to its shortest bond (to Si)", "isotope": "95Mo", "quadrupole_coupling_size_MHz": 1.39, "highest_NQR_line_MHz": 0.374}, "Mo2": {"Vzz_1e21_V_per_m2": -5.46, "asymmetry": 0.81, "Vzz_axis": "at 84° to its shortest bond (to Si)", "isotope": "95Mo", "quadrupole_coupling_size_MHz": 2.9, "highest_NQR_line_MHz": 0.793}, "Si1": {"Vzz_1e21_V_per_m2": 1.6, "asymmetry": 0.18}, "Si2": {"Vzz_1e21_V_per_m2": -2.54, "asymmetry": 0.98}, "Si3": {"Vzz_1e21_V_per_m2": -2.48, "asymmetry": 0.79}}}, "structure": {"cell": {"a": 6.598, "b": 12.602, "c": 6.756}, "sites": [["Zr", "8d", 0.0042, 0.0943, 0.1701], ["Mo", "4c", 0.1666, 0.25, 0.4883], ["Mo", "8d", 0.1685, 0.6235, 0.3345], ["Si", "4c", 0.0339, 0.25, 0.8749], ["Si", "4c", 0.2984, 0.25, 0.1344], ["Si", "8d", 0.165, 0.0429, 0.5415]], "relaxed_in": "r²SCAN", "starting_structure": "a guess, made by putting other elements into another crystal's structure, and relaxing or resizing it with learned potentials"}, "ground_state": {"method": "r²SCAN", "program": "dft", "energy_above_hull_meV_per_atom": 0, "magnetic_order": "none"}, "notes_on_the_results": {"notes": ["By Löwdin's projections, Mo1's d orbitals hold 5.44 electrons, and dxy + dx²−y² − (dxz + dyz)/2 − dz² is −0.04, with z along the axis of Vzz; Mo2's d orbitals hold 5.58 electrons, and dxy + dx²−y² − (dxz + dyz)/2 − dz² is −0.09, with z along the axis of Vzz. These counts move charge from anions to cations, so they compare only between sites with like neighbours, and to about 0.03 electron. A positive imbalance makes Vzz more positive, but uneven p orbitals, which aren't counted, often outweigh it.", "At Zr, Si1, Si2 and Si3, a coarser mesh of k-points may change the gradient by up to a quarter, or by 0.04 × 10²¹ V/m² where it is small.", "Where the asymmetry is near 1, Vzz's sign and axis say little.", "The remaining notes are on the crystal's structure and ground state.", "Learned potentials relaxed some other structures of this formula and put them higher, and DFT didn't calculate them, so one may still be lower."]}, "run_times": {"this_property": ["r²SCAN single point with electric field gradients, 2 runs (36 atoms): 26 s (100 k-points) and 38 s (180 k-points) on 16 vCPUs (Intel Xeon).", "r²SCAN single point (36 atoms, 180 k-points): 60 s on 16 vCPUs (Intel Xeon).", "Together these used 33 vCPU-minutes."]}}